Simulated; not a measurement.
{"material": "amorphous SiO₂/largely crystalline HfO₂ with an oxide layer of 75% Na and 25% Mo", "family": "dipole layers between amorphous silica and largely crystalline hafnia", "design": {"dopant": "Na", "codopant": "Mo", "share": 25}, "added_cations_1e14_per_cm2": {"Mo": 1.81, "Na": 5.44}, "method": "Learned potentials made this structure. NEP89 quenched the two films, and PET-MAD relaxed them, and then, with every mass set to 25 u, melted the middle of the stack at 5000 K, held it at 3200 K for 4.5 ps, cooled it to 1400 K in 9 ps and then to 100 K, and relaxed it. r²SCAN at 500 eV (PAW, Γ point, dipole correction) then relaxed it for up to 12 steps, towards 0.12 eV/Å. Atoms tagged 0 stayed where the potentials put them, and those tagged 2 moved as one body. The undoped stacks' and crystalline oxides' values were calculated beforehand in the DFT code, with the same PAW files. A threshold shift is the vacuum step of a blank, which is the same stack with a layer of HfO₂, less this stack's.", "check_against_measurements": "This method missed its check: for six elements, differences between mean shifts were 0.32 V off, where 0.25 was allowed and predicting no change gives 0.44. That supports a large change's direction, and not its size. The other quantities are unchecked. No measured shift was compared for Mo. No measured shift was compared for Na.", "limits": "There is no silicon channel, gate metal or fixed charge, and the layer was put at the interface by hand. The potentials have no explicit long-range electrostatics. PET-MAD's energies favour large dipoles more than r²SCAN's do, so it probably exaggerates differences between layers. The slab's free faces can set its gap. The melt's height is fixed by an assumed volume for each oxide, which the added thickness mostly repeats.", "note": "This is one small glass. Its step scatters from glass to glass by 0.6 to 1.2 V, depending on the layer, so only the mean of many is a prediction. A state's shares are as the DFT code divides it among the atoms, and another division would give other shares.", "zero_of_the_shifts": "The blank only adds HfO₂ to HfO₂, which should shift nothing, yet its vacuum step lies 0.26 ± 0.05 V from that of the stack with no layer, for an unknown cause. So the zero of these shifts is unsure by about that much, and those from the blank were mostly more negative than the measured ones.", "threshold_shift_of_all_cells_V": {"mean": -1.388, "standard_error": 0.07, "cells": 127, "mean_from_the_stack_with_no_layer": -1.122}, "r2SCAN": {"vacuum_step_hafnia_less_silica_eV": 0.716, "slab_gap_eV": 2.269, "highest_filled_state_shares": {"O": 0.95, "Si": 0.0, "Hf": 0.05, "Na": 0.0, "Mo": 0.0}, "lowest_empty_state_shares": {"O": 0.39, "Si": 0.01, "Hf": 0.02, "Na": 0.0, "Mo": 0.58}, "threshold_shift_V": -2.343, "largest_force_left_eV_per_angstrom": 0.291, "dopants": {"Mo": {"effective_coordination_number": 4.3, "oxygen_bond_angstrom": 1.819, "share_of_its_oxygens_on_Si": 0.1, "share_of_its_oxygens_on_Hf": 0.7}, "Na": {"effective_coordination_number": 4.07, "oxygen_bond_angstrom": 2.346, "share_of_its_oxygens_on_Si": 0.46, "share_of_its_oxygens_on_Hf": 0.46}}, "Si_O_Si_bridges": 46, "oxygens_on_one_Si": 5, "O_O_bonds": 0}, "structure_from_the_learned_potentials": {"cell_angstrom": [10.5, 10.5, 29.0], "elements": "O O O Si O Si Si Si O O O O O O Si O Si Si O O O O O O Si O Si O O Si Si Si O Si O O O Si Si O O O O O O O O Si O O O Si O Si O O O O O O Si O Si O Si O Si O Si O Si O O O O O O O Hf O O O O O O Hf Hf Hf O Hf O Hf O O Hf O O O O O O O O O O Hf O O Hf O O O O Hf O Hf Hf O O O O Hf O Hf O O Hf O O O Hf Hf O O Hf Hf Hf Hf O Hf Hf O O Hf Na Na O O O Na O O O O Mo Na Mo Na O O Na", "tags": "10100011111111100111100011000101010111110011101110101110000000100111000011211211212212221111122212121121122211221111222221211221111121222221222111111111111111111", "positions_angstrom": [[5.685, 7.888, 11.481], [4.009, 0.845, 5.917], [1.229, 3.088, 11.856], [4.506, 9.771, 6.032], [3.148, 3.468, 6.384], [2.521, 4.906, 6.98], [3.649, 5.204, 9.921], [9.174, 0.733, 9.736], [4.999, 10.324, 12.453], [9.871, 4.911, 10.913], [9.183, 2.94, 12.56], [8.889, 9.505, 9.904], [2.603, 6.185, 10.711], [6.678, 5.8, 14.584], [5.223, 1.493, 12.44], [4.399, 2.02, 8.277], [7.486, 9.611, 6.223], [3.89, 2.217, 9.882], [1.283, 0.552, 12.63], [2.625, 1.25, 10.352], [7.121, 8.254, 14.109], [7.993, 0.663, 6.082], [10.472, 0.589, 6.466], [8.596, 8.468, 5.809], [4.817, 9.186, 11.315], [7.095, 6.172, 12.022], [9.773, 7.464, 6.364], [3.448, 8.718, 5.32], [9.188, 4.302, 8.494], [1.3, 1.493, 11.375], [3.411, 1.947, 6.979], [8.565, 4.81, 9.909], [0.634, 7.739, 5.475], [10.4, 3.984, 12.133], [2.069, 1.305, 7.637], [3.189, 8.714, 11.268], [1.189, 7.387, 12.654], [7.459, 6.703, 13.488], [0.169, 6.561, 13.658], [8.01, 1.135, 10.799], [2.666, 6.396, 6.272], [0.243, 10.16, 8.862], [7.711, 6.162, 9.683], [3.328, 3.668, 10.305], [0.41, 4.956, 13.333], [9.349, 5.873, 6.292], [5.303, 9.859, 9.896], [1.972, 7.573, 11.263], [0.818, 8.073, 10.214], [8.902, 1.745, 8.36], [5.12, 1.911, 10.859], [9.834, 4.478, 7.005], [5.138, 5.46, 10.432], [7.852, 2.49, 11.662], [10.466, 1.415, 10.452], [1.863, 9.152, 7.16], [10.144, 7.732, 7.941], [6.03, 9.548, 5.45], [9.42, 3.087, 6.2], [0.948, 4.583, 7.154], [9.185, 1.55, 6.76], [3.348, 5.159, 8.338], [6.301, 6.629, 10.523], [7.209, 9.273, 7.786], [2.166, 7.961, 6.046], [4.218, 2.054, 13.507], [10.154, 8.672, 9.279], [7.607, 3.676, 10.593], [1.078, 0.036, 7.522], [4.611, 9.432, 7.629], [5.838, 8.989, 8.584], [5.655, 7.423, 8.972], [5.023, 3.985, 16.304], [6.608, 0.08, 15.491], [1.755, 4.248, 23.627], [0.816, 6.276, 18.036], [8.392, 7.76, 19.646], [4.194, 0.739, 23.677], [9.939, 4.427, 18.228], [8.793, 6.044, 17.789], [1.79, 2.502, 21.671], [3.208, 0.69, 19.947], [1.754, 0.748, 23.624], [7.007, 7.743, 23.628], [8.54, 4.428, 19.685], [5.632, 4.242, 22.154], [0.383, 4.245, 22.152], [8.3, 5.991, 23.252], [0.716, 4.189, 19.834], [4.937, 3.841, 18.308], [6.055, 9.465, 17.914], [2.122, 5.994, 19.604], [5.251, 7.954, 16.083], [4.197, 4.241, 23.678], [5.631, 0.74, 22.155], [9.444, 0.744, 23.68], [1.198, 1.619, 17.781], [1.792, 9.493, 21.67], [5.921, 0.495, 20.073], [9.447, 4.243, 23.677], [3.31, 5.576, 14.821], [0.588, 7.791, 20.016], [9.763, 2.496, 21.862], [0.761, 4.144, 16.603], [8.316, 8.549, 16.712], [8.298, 9.491, 23.253], [9.768, 9.496, 21.864], [4.515, 2.491, 21.864], [7.216, 9.443, 19.615], [3.47, 9.552, 18.001], [7.042, 5.994, 21.668], [9.766, 5.994, 21.858], [5.841, 7.774, 19.943], [1.812, 5.702, 16.189], [3.213, 4.336, 19.475], [5.054, 5.816, 15.775], [8.297, 2.493, 23.255], [4.516, 9.49, 21.862], [7.043, 9.488, 21.671], [7.006, 4.245, 23.624], [1.756, 7.742, 23.621], [4.706, 0.692, 18.508], [1.793, 5.99, 21.665], [9.858, 7.761, 18.304], [0.652, 0.763, 20.02], [4.517, 5.991, 21.862], [0.381, 0.747, 22.154], [3.149, 7.714, 19.703], [3.369, 6.33, 17.404], [5.891, 4.409, 20.004], [1.942, 9.55, 19.523], [2.085, 2.38, 19.528], [9.448, 7.741, 23.674], [8.703, 0.023, 18.853], [0.384, 7.742, 22.149], [5.635, 7.74, 22.155], [3.048, 5.99, 23.25], [3.046, 2.493, 23.253], [4.196, 7.74, 23.678], [7.279, 5.889, 19.482], [3.048, 9.49, 23.252], [7.04, 2.492, 21.672], [7.004, 0.742, 23.624], [4.617, 7.832, 18.268], [3.006, 3.935, 13.252], [6.044, 2.32, 15.347], [3.552, 2.326, 18.1], [0.631, 6.906, 15.15], [6.022, 2.186, 18.038], [2.994, 0.142, 13.942], [9.738, 0.51, 16.138], [9.096, 6.805, 13.496], [0.517, 9.449, 17.994], [6.741, 2.075, 12.786], [6.837, 8.917, 15.828], [7.676, 2.344, 19.603], [10.073, 0.844, 17.79], [3.006, 9.754, 9.242], [5.859, 5.988, 17.883], [9.268, 2.488, 17.948], [10.028, 1.05, 13.988]]}, "structure_after_r2SCAN": {"cell_angstrom": [10.5, 10.5, 29.0], "elements": "O O O Si O Si Si Si O O O O O O Si O Si Si O O O O O O Si O Si O O Si Si Si O Si O O O Si Si O O O O O O O O Si O O O Si O Si O O O O O O Si O Si O Si O Si O Si O Si O O O O O O O Hf O O O O O O Hf Hf Hf O Hf O Hf O O Hf O O O O O O O O O O Hf O O Hf O O O O Hf O Hf Hf O O O O Hf O Hf O O Hf O O O Hf Hf O O Hf Hf Hf Hf O Hf Hf O O Hf Na Na O O O Na O O O O Mo Na Mo Na O O Na", "tags": "10100011111111100111100011000101010111110011101110101110000000100111000011211211212212221111122212121121122211221111222221211221111121222221222111111111111111111", "positions_angstrom": [[5.669, 7.791, 11.458], [4.009, 0.845, 5.917], [1.228, 3.053, 11.855], [4.506, 9.771, 6.032], [3.148, 3.468, 6.384], [2.521, 4.906, 6.98], [3.729, 5.213, 9.896], [9.177, 0.756, 9.751], [5.19, 10.291, 12.438], [9.879, 4.899, 10.881], [9.148, 3.001, 12.559], [8.932, 9.498, 9.953], [2.713, 6.212, 10.678], [7.167, 5.737, 14.262], [5.176, 1.456, 12.43], [4.399, 2.02, 8.277], [7.486, 9.611, 6.223], [3.905, 2.213, 9.892], [1.21, 0.432, 12.539], [2.615, 1.289, 10.335], [7.365, 8.302, 13.694], [7.993, 0.663, 6.082], [10.472, 0.589, 6.466], [8.596, 8.468, 5.809], [4.905, 9.164, 11.336], [7.398, 6.286, 11.743], [9.773, 7.464, 6.364], [3.448, 8.718, 5.32], [9.188, 4.302, 8.494], [1.283, 1.464, 11.371], [3.411, 1.947, 6.979], [8.551, 4.808, 9.894], [0.634, 7.739, 5.475], [10.402, 3.964, 12.11], [2.069, 1.305, 7.637], [3.272, 8.764, 11.178], [1.431, 7.404, 12.643], [7.782, 6.775, 13.207], [0.388, 6.57, 13.582], [8.042, 1.136, 10.852], [2.666, 6.396, 6.272], [0.243, 10.16, 8.862], [7.689, 6.108, 9.457], [3.387, 3.687, 10.31], [0.487, 4.969, 13.257], [9.349, 5.873, 6.292], [5.391, 9.836, 9.903], [2.103, 7.617, 11.213], [0.879, 8.062, 10.198], [8.902, 1.745, 8.36], [5.143, 1.857, 10.819], [9.834, 4.478, 7.005], [5.231, 5.417, 10.382], [7.83, 2.514, 11.687], [10.48, 1.472, 10.388], [1.863, 9.152, 7.16], [10.144, 7.732, 7.941], [6.03, 9.548, 5.45], [9.42, 3.087, 6.2], [0.948, 4.583, 7.154], [9.185, 1.55, 6.76], [3.348, 5.159, 8.338], [6.359, 6.634, 10.404], [7.209, 9.273, 7.786], [2.166, 7.961, 6.046], [4.028, 2.029, 13.31], [10.189, 8.666, 9.296], [7.595, 3.671, 10.575], [1.078, 0.036, 7.522], [4.611, 9.432, 7.629], [5.838, 8.989, 8.584], [5.655, 7.423, 8.972], [5.576, 3.725, 15.777], [7.069, -0.042, 15.231], [2.295, 3.892, 23.096], [1.296, 5.843, 17.592], [8.931, 7.43, 19.032], [4.734, 0.383, 23.146], [10.433, 4.06, 17.71], [9.281, 5.65, 17.213], [2.33, 2.145, 21.14], [3.72, 0.372, 19.428], [2.294, 0.392, 23.093], [7.547, 7.386, 23.097], [9.078, 4.084, 19.16], [6.172, 3.886, 21.623], [0.923, 3.888, 21.621], [8.84, 5.635, 22.721], [1.237, 3.793, 19.297], [5.414, 3.523, 17.778], [6.529, 9.148, 17.462], [2.656, 5.61, 19.105], [5.646, 7.705, 15.687], [4.737, 3.885, 23.147], [6.171, 0.384, 21.624], [9.984, 0.388, 23.149], [1.73, 1.218, 17.184], [2.332, 9.136, 21.139], [6.451, 0.156, 19.543], [9.987, 3.887, 23.146], [3.718, 5.442, 14.363], [1.106, 7.458, 19.455], [10.303, 2.14, 21.331], [1.362, 3.773, 16.06], [8.729, 8.258, 16.199], [8.838, 9.134, 22.722], [10.308, 9.14, 21.333], [5.055, 2.134, 21.333], [7.763, 9.112, 19.123], [3.952, 9.201, 17.543], [7.582, 5.637, 21.138], [10.306, 5.637, 21.327], [6.399, 7.437, 19.439], [2.269, 5.43, 15.742], [3.735, 3.951, 19.011], [5.484, 5.575, 15.331], [8.837, 2.137, 22.724], [5.056, 9.134, 21.331], [7.583, 9.131, 21.14], [7.546, 3.889, 23.094], [2.296, 7.385, 23.09], [5.197, 0.369, 18.009], [2.332, 5.633, 21.134], [10.388, 7.37, 17.694], [1.164, 0.406, 19.46], [5.057, 5.634, 21.33], [0.92, 0.39, 21.623], [3.666, 7.343, 19.241], [3.841, 5.93, 16.989], [6.424, 4.079, 19.447], [2.422, 9.198, 19.006], [2.584, 2.029, 18.988], [9.988, 7.385, 23.143], [9.193, -0.264, 18.306], [0.923, 7.386, 21.618], [6.175, 7.384, 21.624], [3.587, 5.634, 22.719], [3.586, 2.136, 22.722], [4.736, 7.384, 23.147], [7.803, 5.552, 18.944], [3.588, 9.133, 22.721], [7.58, 2.135, 21.141], [7.543, 0.385, 23.094], [5.107, 7.485, 17.835], [3.21, 3.973, 12.773], [7.154, 2.234, 15.291], [4.039, 1.995, 17.535], [0.877, 6.776, 15.097], [6.52, 1.885, 17.538], [2.25, 1.442, 14.742], [10.256, 0.125, 15.566], [9.402, 7.027, 13.255], [0.989, 9.102, 17.449], [6.679, 2.124, 12.778], [7.192, 8.774, 15.512], [8.191, 2.001, 19.064], [10.577, 0.476, 17.221], [3.069, 9.854, 9.257], [6.343, 5.711, 17.381], [9.779, 2.144, 17.33], [9.826, -0.477, 13.401]]}, "run_times": ["melt and quench of 2 cells with the learned potential PET-MAD, 64 runs (161 atoms): 1,928 to 7,036 s each on 4 vCPUs (AMD EPYC, Intel Xeon).", "r²SCAN relaxation, 127 runs (161 atoms): 103 to 718 s each on 16 vCPUs (AMD EPYC, Intel Xeon).", "HSE06 single point, 4 runs (161 atoms): 745 to 790 s each on 16 vCPUs (AMD EPYC, Intel Xeon)."]}